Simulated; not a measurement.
{"formula": "Nb3Pt", "space_group": "Pm-3n", "property": "surface energy and work function", "of": {"face": "(1 1 1)", "termination": "half a plane of Pt, with 3 Nb at 0.75 Å beneath it as cut"}, "method": {"name": "r²SCAN on a slab", "program": "dft", "known_error": "In our r²SCAN tests, work functions were 0.2 eV too low on average and up to 0.7 (37 faces of 16 crystals), and five elements' mean surface energies within 21% of measurement; compounds' are untested."}, "notes": ["The surface stress is rough: in our test on one face of a metal, it went from 0.8 to 1.9 N/m with the mesh and the thickness.", "The cut leaves half of one plane on each side, and a face that ends in a whole plane can have very different values.", "The cut breaks 32.4 Nb–Nb (2.59 to 3.17 Å) and 25.9 Nb–Pt (2.89 Å) bonds per nm², for the two new faces together.", "The slab is bare and stoichiometric. A learned potential (PET-OMat) chose its cut and starting positions, from which r²SCAN relaxed it. A reconstruction may have been missed, and no other thickness was tried.", "The values leave out spin–orbit coupling."], "structure": {"cell": {"a": 5.171}, "sites": [["Nb", "6c", 0.25, 0, 0.5], ["Pt", "2a", 0, 0, 0]], "relaxed_in": "r²SCAN", "starting_structure": "a measured one from the Crystallography Open Database", "slab": {"atoms": 64, "thickness_A": 11.9, "surface_cell": {"a": 7.31, "b": 12.67, "gamma": 90.0}}}, "values": {"surface_energy_J_per_m2": 2.57, "work_function_eV": 3.86, "tensile_surface_stress_averaged_over_directions_N_per_m": 2.1, "outer_atoms_move_out_from_slab_middle_A": {"Pt": -0.39}}, "ground_state": {"method": "r²SCAN", "program": "dft", "energy_above_hull_meV_per_atom": 0, "magnetic_order": "none"}, "notes_on_the_results": {"notes": ["Another cut of this face gives 2.58 J/m², as the mean of its two sides."]}, "run_times": {"this_property": ["The learned potential PET-OMat, first guess at the structure, which DFT may not use (8 atoms): 10 s on 4 vCPUs (AMD EPYC).", "The learned potential PET-OMat, screening and relaxations of candidate slabs, 3 runs (at most 112 atoms): from 44 s (1 face) to 3.0 min (8 faces) on 16 vCPUs (AMD EPYC), summing to 4.7 min.", "r²SCAN relaxation in a fixed cell, 6 runs (cell with vacuum): from 2.2 min (24 atoms, 35 k-points, 7 steps) to 19 min (48 atoms, 21 k-points, 7 steps) on 16 vCPUs, summing to 49 min.", "r²SCAN single point, 9 runs: from 12 s (16 atoms, 832 k-points) to 12 min (64 atoms, 40 k-points, cell with vacuum) on 16 vCPUs (AMD EPYC), summing to 24 min.", "r²SCAN single point, 3 runs (8 atoms): from 20 s (1,573 k-points) to 68 s (1,584 k-points) on 4 vCPUs (AMD EPYC), summing to 2.4 min.", "Together these used 21 vCPU-hours.", "These runs were for 6 cuts of its faces together."]}}